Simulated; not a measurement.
{"formula": "GaHf3N2", "space_group": "P6_3/mmc", "property": "band gap", "method": {"name": "HSE06, without phonons or spin–orbit coupling", "program": "dft", "known_error": "In our tests HSE06 closed several narrow gaps, of up to 0.3 eV, and an optical one of 0.75 eV. A zero can also be false where the real crystal has a lower symmetry."}, "notes": ["The calculation keeps the crystal's symmetry, so it could miss a gap that needs orbitals or charges to order, or atoms to pair."], "values": {"band_gap_eV": 0.0}, "structure": {"cell": {"a": 3.181, "c": 19.28}, "sites": [["Ga", "2b", 0, 0, 0.25], ["Hf", "2a", 0, 0, 0], ["Hf", "4f", "1/3", "2/3", 0.1362], ["N", "4f", "1/3", "2/3", 0.5666]], "relaxed_in": "r²SCAN", "starting_structure": "a calculated one from the Open Quantum Materials Database"}, "ground_state": {"method": "r²SCAN", "program": "dft", "energy_above_hull_meV_per_atom": 52, "band_gap_eV": 0.0, "band_gap_with_spin_orbit_eV": 0.0, "magnetic_order": "none"}, "run_times": {"this_property": ["HSE06 single point with band energies (12 atoms, 162 k-points, bands at 8 k-points): 6.9 min on 16 vCPUs (AMD EPYC)."]}}